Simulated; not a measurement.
{"formula": "Cs2CoFeSe4", "space_group": "Fddd", "property": "magnetic ground state among collinear orders", "method": {"name": "r²SCAN+rVV10", "program": "dft", "known_error": "On insulators without a U in our tests, it told rightly whether a magnet has a net moment or is an antiferromagnet in 124 of 135, missed measured ordered moments by 0.4 μB on average, and gave an order to 9 of 22 that really have none. Its competing phases and elements may have used any of our builds. Put on one zero, their energies agreed within 0.13 meV per atom in nine of ten, but about one magnetic run in fifty ended in another state."}, "notes": ["The moments are spins alone, and a site's is that within a sphere whose radius is about 0.4 of its atom's shortest bond.", "r²SCAN's large moments can open a gap in a chalcogenide or pnictide of Fe, Co or Ni that is really a metal, as FeSe is, though a real gap may also be over twice as wide."], "caution": "Some of these results are doubtful; see the notes after them.", "values": {"magnetic_order": "antiferromagnetic", "kind_of_order_is_decided_in_this_method": true, "net_moment_μB_per_formula_unit": 0.0, "site_moments_μB": {"Co": [2.24, -2.24], "Fe": [3.34, -3.34]}, "list_of_orders": [{"order": "the ground state's order (spins opposed in all of the Co–Fe pairs at 2.89 Å, all at 6.95 Å and all of the Co–Co pairs at 7.30 Å)", "energy_meV_per_magnetic_atom": -225}, {"order": "spins opposed in all of the Co–Fe pairs at 2.89 Å, all at 6.95 Å and half of the Co–Co pairs at 7.30 Å", "energy_meV_per_magnetic_atom": -225}, {"order": "Co opposed to Fe (spins opposed in all of the Co–Fe pairs at 2.89 Å, all at 6.95 Å and none of the Co–Co pairs at 7.30 Å)", "energy_meV_per_magnetic_atom": -225}, {"order": "parallel spins", "energy_meV_per_magnetic_atom": 0}]}, "structure": {"origin_choice": 2, "cell": {"a": 5.777, "b": 13.9, "c": 25.027}, "sites": [["Cs", "16g", 0.125, 0.125, 0.4469], ["Co", "8a", 0.125, 0.125, 0.125], ["Fe", "8b", 0.125, 0.125, 0.625], ["Se", "32h", 0.1222, 0.2822, 0.3223]], "relaxed_in": "r²SCAN+rVV10", "starting_structure": "a calculated one from the Alexandria database"}, "ground_state": {"method": "r²SCAN+rVV10", "program": "dft", "energy_above_hull_meV_per_atom": 15}, "notes_on_the_results": {"notes": ["By their coarse meshes of k-points, the list's energies can be several meV off.", "Spins are opposed in all of the Co–Fe pairs at 2.89 Å. The spins form (111) layers 1.3 Å apart, two up and two down.", "This is the lowest state found from 22 collinear starts. The list's distances and energies, per Co or Fe atom, are from rougher runs with fewer k-points, on one structure close to the final one. With the two compared states relaxed and with the full k-points, this state lies 213 meV per Co or Fe atom below parallel spins. The list leaves out further states, from −123 up."]}}